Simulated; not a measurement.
{"material": "amorphous Y₄₈Zr₃₀Al₂₂ oxide", "family": "amorphous high-κ oxides", "design": {"base": "Y", "second": "Zr", "second_percent": 30, "third": "Al", "third_percent": 22, "fourth": null, "fourth_percent": 0, "nitrogen": 0}, "nominal_atomic_percent": {"Al": 8.3, "O": 62.26, "Y": 18.11, "Zr": 11.32}, "method": "One cell of this glass, which learned potentials quenched from the melt and DFT then relaxed. One cell's values scatter about the glass's. Springs kept the hot anions from pairing. So fast a quench leaves more disorder than a real glass has, and the composition may really crystallise or unmix. VASP then calculated the cells in r²SCAN+rVV10 at one k-point, without spin. A cell counts as relaxed if no force is over 0.15 eV/Å. A learned potential proposes how the ions follow a strain or a field, and directions in which it slides are pinned. That can leave one cell's modulus a fifth too high. The moduli are Voigt's averages, an upper bound. Neighbours are counted within 1.32 times the cation's usual distance to its three nearest anions, and their means are over the cations. The mean bond length averages each kind of bond's median. The formation energy is from the elements' crystals and molecules, whose runs had their own cutoff and k-meshes, with no correction. The electrons' responses are plain r²SCAN's. The spectrum is of independent electrons on a finer mesh, with the empty bands raised by HSE06's shift. Tauc's line is fitted where α is 30,000 to 200,000 per cm, and no gap is given where it ends well below the cells' lowest transitions. The index is at 633 nm, from ε∞ in a finite field, with that spectrum's dispersion.", "check_against_measurements": {"summary": "Against measurements on dense films and bulk glasses of oxides and oxynitrides, this method's mean error, and its root-mean-square error in a change, were: density 1% low and 5% (45 cases); Young's modulus 18% low and 21% (29 cases); index 1% high and 3% (34 cases); dielectric constant κ 3% low and 37% (76 cases); Tauc gap 13% low and 23% (31 cases, and 1 with no value). Over amorphous materials of all sorts, they were 1% high and 2% for 50 bond lengths, and 1% high and 13% for 53 coordination numbers. No formation energy or thermal conductivity was compared.", "properties": {"density": {"bar": "met", "least_change_taken_as_resolved": "12%"}, "Young's modulus": {"bar": "missed, with an error in a change of 21% (23% among films), against a bar of 11% and 64% for predicting no change", "least_change_taken_as_resolved": "26%"}, "refractive index": {"bar": "missed, with an error in a change of 4.1% among films, against a bar of 3.5% and 19% for predicting no change", "least_change_taken_as_resolved": "7%"}, "dielectric constant κ": {"bar": "missed, with an error in a change of 37% (45% among films), against a bar of 15% and 90% for predicting no change", "least_change_taken_as_resolved": "57%"}, "Tauc gap": {"bar": "missed, with an error in a change of 23%, against a bar of 9% and 39% for predicting no change", "least_change_taken_as_resolved": "26%"}, "mean bond length": {"bar": "missed, with an error in a change of 2.7% among films, against a bar of 2% and 22% for predicting no change", "least_change_taken_as_resolved": "4%"}, "mean coordination number": {"bar": "missed, with an error in a change of 13% (15% among films), against a bar of 10% and 69% for predicting no change", "least_change_taken_as_resolved": "17%"}}}, "known_limit": "In the comparison with measurements, five of nine films with much La or Zr had a calculated κ of 1.6 to 1.8 times the measured one, though two of LaLuO₃ had a third too little. So a rise in κ that comes from adding either may not be real.", "atoms_in_the_cell": {"Al": 8, "O": 61, "Y": 18, "Zr": 11}, "density_g_per_cm3": 4.873, "youngs_modulus_gpa": 140.042, "mean_coordination": 5.919, "mean_bond_length_angstrom": 2.173, "formation_energy_ev_per_atom": -3.7, "static_dielectric_constant": 15.66, "refractive_index": 1.971, "tauc_gap_ev": 5.546, "bulk_modulus_gpa": 120.362, "shear_modulus_gpa": 53.612, "electronic_dielectric_constant": 3.78, "hse06_gap_between_levels_at_gamma_ev": 5.48, "failures": [], "structure_from_the_learned_potential": {"cubic_cell_side_angstrom": 10.898, "positions_angstrom": {"Al": [[10.723, 9.585, 5.677], [9.27, 9.764, 8.148], [2.2, 0.462, 5.278], [7.472, 9.229, 4.236], [2.682, 4.171, 9.88], [1.284, 6.812, 0.889], [10.08, 6.022, 3.05], [6.038, 9.406, 1.435]], "O": [[1.347, 2.75, 2.971], [4.914, 10.704, 1.789], [9.471, 8.105, 7.678], [6.844, 1.943, 2.12], [1.15, 8.248, 9.186], [5.102, 10.601, 8.556], [7.555, 1.171, 10.315], [8.795, 6.718, 2.042], [6.673, 7.24, 7.55], [4.467, 7.837, 9.236], [9.778, 2.215, 1.434], [1.942, 10.677, 1.576], [3.083, 6.79, 6.629], [10.36, 6.489, 4.715], [0.807, 10.577, 4.56], [9.063, 9.575, 5.002], [2.348, 7.763, 3.816], [7.622, 10.349, 7.855], [4.795, 8.81, 6.663], [2.174, 2.973, 0.174], [6.382, 6.225, 0.04], [2.43, 8.152, 0.885], [7.394, 4.58, 4.432], [1.982, 5.645, 10.676], [4.585, 5.107, 1.787], [1.87, 2.08, 5.837], [2.63, 10.731, 6.862], [10.389, 2.059, 9.469], [7.127, 2.023, 4.712], [9.887, 4.289, 3.122], [0.778, 5.855, 2.239], [2.025, 4.73, 5.049], [5.087, 2.131, 7.118], [4.947, 2.027, 10.118], [3.634, 0.176, 4.308], [1.886, 0.078, 9.729], [4.223, 2.371, 2.054], [5.065, 8.017, 1.95], [7.487, 4.038, 9.861], [7.609, 2.27, 7.425], [5.142, 4.948, 6.839], [10.228, 10.393, 1.221], [4.677, 5.969, 4.321], [10.251, 2.573, 6.733], [10.799, 7.743, 0.393], [8.615, 7.148, 9.964], [7.413, 4.434, 1.797], [9.82, 9.993, 9.793], [7.492, 9.285, 2.449], [6.953, 7.575, 4.764], [10.12, 4.98, 10.379], [2.161, 3.427, 8.365], [7.733, 4.822, 7.13], [0.945, 8.394, 6.275], [4.357, 4.729, 9.842], [6.301, 10.504, 4.609], [10.377, 10.684, 7.081], [4.692, 2.982, 4.635], [9.676, 1.801, 4.142], [10.315, 5.608, 7.626], [6.733, 9.208, 10.717]], "Y": [[8.811, 8.648, 0.752], [3.353, 3.64, 6.583], [6.167, 5.45, 8.769], [9.295, 3.732, 8.354], [8.64, 6.632, 6.267], [6.327, 6.181, 2.935], [5.706, 3.506, 0.667], [3.336, 1.126, 0.388], [3.381, 4.08, 3.257], [3.294, 9.286, 2.71], [0.252, 3.402, 4.891], [1.055, 1.428, 7.99], [4.207, 6.703, 0.24], [0.42, 3.806, 1.166], [0.218, 0.814, 2.745], [4.866, 10.884, 6.271], [2.739, 8.692, 7.775], [8.736, 1.001, 5.988]], "Zr": [[9.39, 0.995, 10.763], [6.519, 3.518, 6.01], [8.275, 5.475, 0.267], [6.261, 1.348, 8.799], [5.425, 1.31, 3.363], [5.09, 6.906, 5.994], [8.213, 3.044, 3.173], [1.572, 6.782, 5.22], [10.467, 6.919, 9.117], [0.988, 9.594, 10.866], [6.123, 8.86, 8.753]]}}, "structure_relaxed_by_dft": {"cubic_cell_side_angstrom": 10.896, "positions_angstrom": {"Al": [[10.722, 9.579, 5.687], [9.265, 9.759, 8.147], [2.201, 0.463, 5.276], [7.471, 9.228, 4.235], [2.686, 4.17, 9.88], [1.279, 6.811, 0.88], [10.079, 6.02, 3.049], [6.034, 9.407, 1.436]], "O": [[1.349, 2.746, 2.969], [4.906, 10.705, 1.786], [9.477, 8.107, 7.671], [6.843, 1.942, 2.118], [1.158, 8.235, 9.187], [5.092, 10.601, 8.559], [7.55, 1.187, 10.31], [8.793, 6.712, 2.04], [6.674, 7.241, 7.541], [4.472, 7.828, 9.235], [9.774, 2.212, 1.439], [1.934, 10.679, 1.576], [3.088, 6.78, 6.637], [10.357, 6.497, 4.712], [0.807, 10.573, 4.567], [9.059, 9.575, 5.008], [2.343, 7.763, 3.817], [7.615, 10.341, 7.853], [4.797, 8.815, 6.657], [2.185, 2.978, 0.185], [6.388, 6.234, 0.048], [2.426, 8.153, 0.885], [7.397, 4.583, 4.431], [1.979, 5.648, 10.663], [4.597, 5.106, 1.785], [1.872, 2.083, 5.833], [2.633, 10.732, 6.861], [10.391, 2.049, 9.471], [7.128, 2.017, 4.714], [9.892, 4.287, 3.126], [0.774, 5.85, 2.228], [2.028, 4.728, 5.043], [5.083, 2.143, 7.119], [4.937, 2.026, 10.114], [3.633, 0.183, 4.301], [1.877, 0.079, 9.728], [4.224, 2.375, 2.053], [5.065, 8.017, 1.958], [7.478, 4.04, 9.856], [7.611, 2.27, 7.427], [5.146, 4.949, 6.837], [10.22, 10.383, 1.226], [4.675, 5.961, 4.319], [10.245, 2.569, 6.73], [10.791, 7.737, 0.384], [8.61, 7.14, 9.947], [7.417, 4.43, 1.794], [9.802, 9.983, 9.796], [7.49, 9.287, 2.448], [6.953, 7.578, 4.757], [10.116, 4.971, 10.37], [2.162, 3.424, 8.367], [7.734, 4.823, 7.132], [0.951, 8.391, 6.285], [4.359, 4.729, 9.847], [6.296, 10.499, 4.603], [10.377, 10.679, 7.089], [4.693, 2.978, 4.635], [9.674, 1.798, 4.146], [10.324, 5.602, 7.608], [6.721, 9.21, 10.713]], "Y": [[8.8, 8.644, 0.746], [3.354, 3.65, 6.58], [6.165, 5.46, 8.775], [9.294, 3.723, 8.353], [8.629, 6.636, 6.267], [6.33, 6.183, 2.926], [5.711, 3.496, 0.668], [3.337, 1.12, 0.395], [3.373, 4.079, 3.243], [3.286, 9.292, 2.713], [0.257, 3.398, 4.891], [1.068, 1.43, 7.989], [4.206, 6.703, 0.246], [0.419, 3.803, 1.162], [0.217, 0.808, 2.748], [4.864, 10.888, 6.27], [2.745, 8.689, 7.781], [8.739, 1.002, 5.989]], "Zr": [[9.384, 0.989, 10.762], [6.522, 3.517, 6.009], [8.274, 5.472, 0.262], [6.253, 1.352, 8.794], [5.419, 1.316, 3.371], [5.088, 6.902, 5.991], [8.216, 3.037, 3.172], [1.565, 6.777, 5.225], [10.471, 6.909, 9.106], [0.983, 9.588, 10.865], [6.124, 8.864, 8.746]]}}, "run_times": ["melt and quench on the learned potential PET-MAD-S 1.6 (with VASP's single points, to correct its pressure), 6 runs (98 to 101 atoms): 7,141 to 10,897 s each on 4 vCPUs (AMD EPYC).", "r²SCAN+rVV10 relaxation in VASP, 6 runs (98 to 101 atoms): 291 to 909 s each on 16 vCPUs (AMD EPYC, Intel Xeon).", "r²SCAN response to a field in VASP, 4 runs (98 to 101 atoms): 1,328 to 2,577 s each on 16 vCPUs (AMD EPYC).", "r²SCAN+rVV10 force constants in VASP, 4 runs (98 to 101 atoms): 465 to 1,028 s each on 16 vCPUs (AMD EPYC).", "r²SCAN+rVV10 elastic constants in VASP, 6 runs (98 to 101 atoms): 778 to 1,103 s each on 16 vCPUs (AMD EPYC, Intel Xeon).", "HSE06 levels in VASP, 4 runs (98 to 101 atoms): 209 to 425 s each on 16 vCPUs (AMD EPYC).", "r²SCAN optical spectrum in VASP, 4 runs (98 to 101 atoms): 609 to 1,165 s each on 16 vCPUs (AMD EPYC)."]}